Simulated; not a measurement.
{"formula": "K3Mn2Br5Cl2", "space_group": "I4/mmm", "property": "refractive index and optical absorption", "method": {"name": "r²SCAN+U+rVV10 by independent particles, moved to HSE06's gap, without excitons, local fields, phonons or spin–orbit coupling", "program": "dft", "known_error": "We have no test on magnets, and in our tests on 54 other crystals with direct gaps over 1.2 eV, it missed the refractive index measured below the gap by 3% on average."}, "notes": ["In a magnet one shift for all transitions is crude, and those within an ion's own shell, which colour many such crystals, are missing.", "The onsets share the error of HSE06's gap. We have no test on such salts of divalent manganese, and in our tests on ten ionic halides without moments, to which it gave 4 to 6 eV, HSE06 was 1.1 to 2.6 eV narrower than the measured band gap.", "The remaining notes are on the crystal's structure and ground state.", "In our tests on five chlorides and bromides, the gap in r²SCAN with a U was up to 1.5 eV too narrow.", "r²SCAN+U+rVV10 can choose the wrong magnetic order, or give one to a crystal that really has none."], "caution": "The crystal's structure or ground state is in some doubt; see the notes after the results.", "structure": {"cell": {"a": 5.301, "c": 25.763}, "sites": [["K", "2a", 0, 0, 0], ["K", "4e", 0, 0, 0.1823], ["Mn", "4e", 0, 0, 0.3946], ["Br", "2b", 0, 0, 0.5], ["Br", "8g", 0, 0.5, 0.0994], ["Cl", "4e", 0, 0, 0.2999]], "relaxed_in": "r²SCAN+U+rVV10 (U = 1.7 eV on Mn)", "starting_structure": "a calculated one from the Alexandria database"}, "values": {"refractive_index_at_long_wavelengths": 1.76, "electronic_permittivity": 3.11, "refractive_index_at_589_nm": 1.8, "refractive_index_at_589_nm_by_polarisation": {"across c": 1.81, "along c": 1.78}, "birefringence_at_long_wavelengths": 0.02, "birefringence_at_589_nm": 0.024, "abbe_number": 29, "onset_of_direct_absorption_at_1_per_μm_eV": 4.92, "onset_above_band_gap_eV": 0.26, "onset_of_direct_absorption_at_10_per_μm_eV": 5.14, "direct_absorption_at_589_nm_per_μm": 0, "efficiency_of_an_ideal_solar_cell_0.5_μm_thick_by_direct_absorption_percent": 0.0}, "ground_state": {"method": "r²SCAN+U+rVV10", "program": "dft", "energy_above_hull_meV_per_atom": 58, "magnetic_order": "antiferromagnetic"}, "notes_on_the_results": {"notes": ["Every transition is moved up by 0.62 eV, which makes the least direct gap 4.84 eV, as in HSE06. The band gap in HSE06 is 4.66 eV, and without phonons nothing is absorbed between the two.", "The transition across r²SCAN+U+rVV10's least direct gap is forbidden or nearly so: its Kane energy 2|p|²/m is under 0.01 eV. The first transition at that point whose mean Kane energy is 1 eV or more lies 0.46 eV higher.", "The polarisations' onsets lie close together: their spread, from where one reaches 1 per μm to where all do, is 0.02 eV.", "Up to 12 eV, the mean ε₂, smoothed by 0.1 eV, has peaks of 3.0 at 6.1 eV, 4.0 at 8.9 eV and 3.7 at 10.0 eV.", "The remaining notes are on the crystal's structure and ground state.", "In rougher runs, whose k-points may differ, another magnetic order lies only 1.7 meV per Mn above the one that is given, and has a gap in r²SCAN+U+rVV10 that is about 0.4 eV narrower."]}, "run_times": {"this_property": ["HSE06 single point with band energies (24 atoms, 15 k-points, bands at 8 k-points, spin-polarised): 29 s on 32 vCPUs (AMD EPYC).", "r²SCAN+U+rVV10 single point with independent-particle optics (24 atoms, 75 k-points, 253 bands, k·p interpolation between the k-points, spin-polarised): 61 s on 16 vCPUs (AMD EPYC).", "r²SCAN+U+rVV10 single point with independent-particle optics (24 atoms, 75 k-points, 1 k-point for the optics, 81 empty bands, spin-polarised): 57 s on 16 vCPUs (Intel Xeon).", "Together these used 47 vCPU-minutes."]}}